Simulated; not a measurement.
{"formula": "KV3O7", "space_group": "C2/m", "property": "relaxed structure and formation energy", "method": {"name": "r²SCAN+U (U = 1 eV on V)", "program": "dft", "known_error": "On oxides and halides with a U in our tests, it missed measured formation enthalpies by 0.03 eV per atom and volumes by 1% on average. Its competing phases and elements may have used any of our builds. Put on one zero, their energies agreed within 0.13 meV per atom in nine of ten, but about one magnetic run in fifty ended in another state."}, "notes": ["A learned potential took the relaxation's first steps, and DFT finished it. No distortion of lower symmetry was looked for, except any that an order of spins or orbitals brings, so the crystal may be unstable against one.", "The hull is built from a list of measured and predicted phases of these elements, in the same method. Most of those were relaxed by a learned potential and then loosely by DFT, which in a few left the potential's cell as it was.", "The energies of the metals with a U, and of O₂, F₂ and Cl₂, each have a shift that is fitted to measured formation enthalpies.", "A label such as V1 counts that element's sites, in the structure's order.", "The formation energy is relative to bcc K, V's fitted energy and O₂'s fitted energy.", "Our list of phases has no other structure of this formula, so none was compared.", "In our tests on six oxides and oxyhalides of Ti or V with one d electron, the gap in r²SCAN with a U was 0.1 to 0.7 eV too narrow in three, but about 0.8 too wide in the three whose measured gaps are only 0.1 to 0.2 eV.", "r²SCAN+U can choose the wrong magnetic order, or give one to a crystal that really has none.", "A U can give moments to a compound with one d electron that really has none, as it does the metal SrVO₃, and VO₂, whose ions really pair."], "caution": "Some of these results are doubtful; see the notes after them.", "structure": {"cell": {"a": 16.14, "b": 3.726, "c": 12.042, "beta": 127.96}, "sites": [["K", "4i", 0.1749, 0, 0.0857], ["V", "4i", 0.0608, 0, 0.6776], ["V", "4i", 0.2098, 0, 0.5563], ["V", "4i", 0.4475, 0, 0.7363], ["O", "4i", 0.066, 0, 0.3241], ["O", "4i", 0.1038, 0, 0.5763], ["O", "4i", 0.1678, 0, 0.8382], ["O", "4i", 0.2995, 0, 0.4947], ["O", "4i", 0.3178, 0, 0.7264], ["O", "4i", 0.4647, 0, 0.0947], ["O", "4i", 0.4729, 0, 0.3368]], "relaxed_in": "r²SCAN+U (U = 1 eV on V)", "before_relaxation": {"source": "a calculated one from the Alexandria database", "space_group": "C2/m", "cell": {"a": 16.482, "b": 3.796, "c": 12.353, "beta": 128.41}, "sites": [["K", "4i", 0.1718, 0, 0.0829], ["V", "4i", 0.06, 0, 0.6749], ["V", "4i", 0.209, 0, 0.5534], ["V", "4i", 0.4463, 0, 0.7329], ["O", "4i", 0.0665, 0, 0.3272], ["O", "4i", 0.1027, 0, 0.5752], ["O", "4i", 0.1683, 0, 0.836], ["O", "4i", 0.3006, 0, 0.4969], ["O", "4i", 0.3178, 0, 0.7252], ["O", "4i", 0.465, 0, 0.0965], ["O", "4i", 0.4722, 0, 0.3367]]}}, "values": {"formation_energy_eV_per_atom": -2.454, "energy_above_hull_meV_per_atom": 5, "band_gap_eV": 0.96, "gap_is_direct": false, "least_direct_gap_eV": 0.97, "density_g_per_cm3": 3.54, "volume_Å3_per_atom": 12.98, "magnetic_order": "ferromagnetic", "kind_of_order_is_decided_in_this_method": false, "net_moment_μB_per_formula_unit": 2.0, "dimensions_of_bonding": 3, "is_polar": false, "nearest_neighbours_Å": {"V–O": 1.61, "K–O": 2.69}, "neighbours": {"K": "7 O at 2.69 to 2.91 Å", "V1": "5 O at 1.62 to 2.03 Å [distorted VO₅ square pyramid; 1 more O at 2.53 Å]", "V2": "6 O (5 at 1.69 to 1.99 and 1 at 2.28 Å) [VO₆ octahedron, uneven bonds, angles 78 to 102°]", "V3": "6 O (1 at 1.61, 4 at 1.95 to 2.02 and 1 at 2.37 Å) [VO₆ octahedron, uneven bonds, angles 73 to 106°]", "O1 and O4": "4 V (3 at 1.94 to 2.03 and 1 at 2.28 to 2.37 Å)", "O2": "2 V at 1.74 and 1.87 Å (152° apart)", "O3": "1 V at 1.62 Å and 3 K (2 at 2.81 and 1 at 2.91 Å)", "O5": "2 V at 1.69 and 2.02 Å (109° apart) and 2 K at 2.88 Å", "O6": "1 V at 1.61 Å and 2 K at 2.69 Å", "O7": "3 V (2 at 1.92 and 1 at 1.95 Å)"}, "shortest_distances_of_other_pairs_Å": {"V–V": 2.98, "K–K": 3.73, "K–V": 3.85}, "lowest_mixture_of_other_formulas": [{"formula": "K2V3O8", "space_group": "P4bm", "share_of_atoms": 0.591, "formation_energy_eV_per_atom": -2.456, "structure_is_from": "the Materials Project"}, {"formula": "VO2", "space_group": "P2_1/c", "share_of_atoms": 0.409, "formation_energy_eV_per_atom": -2.465, "structure_is_from": "our own calculations"}], "energy_above_that_mixture_meV_per_atom": 5}, "notes_on_the_results": {"notes": ["Through its 5 O, V1 shares edges with 2 V, and corners with 4 V (V–O–V 106 to 152°). Through its 6 O, V2 shares edges with 5 V, and corners with 4 V (V–O–V 106 to 152°). Through its 6 O, V3 shares edges with 5 V, and corners with 2 V (V–O–V 143°). That count leaves out K.", "The magnetic order is undecided, since the lowest states are too close to rank with confidence.", "Occupations of the d shells' natural orbitals, out of 1 for each spin, with U = 1 eV on V: V1, majority 0.40, 0.38, 0.33 × 2, 0.30 and minority 0.37, 0.33, 0.30, 0.28, 0.20; V2, majority 0.89, 0.37, 0.33, 0.29, 0.22 and minority 0.32, 0.27, 0.20, 0.18, 0.11; V3, majority 0.95, 0.37, 0.30, 0.29, 0.25 and minority 0.32, 0.25, 0.23 × 2, 0.08.", "The electrons with a U may settle in several states, and this is the lowest that a search found in this cell.", "The band gap is indirect, from a point near k = (0.04, 0.47, 0.01) to a point near k = (1, 0.4, −0.5). Both edges of the gap belong to the majority spin. The least direct gap within one spin lies at a point near k = (0.01, 0.49, 0.26). Here k is in the reciprocal axes of the conventional cell."]}, "run_times": {"relaxation_and_ground_state": ["The learned potential PET-OMat, first guess at the structure, which DFT may not use (22 atoms): 15 s on 4 vCPUs (AMD EPYC).", "r²SCAN+U single point, 20 runs: from 7 s (22 atoms, 20 k-points, spin-polarised, light settings) to 2.3 min (44 atoms, 80 k-points, spin-polarised) on 4 vCPUs, summing to 12 min.", "r²SCAN+U single point, 12 runs (spin-polarised): from 7 s (22 atoms, 48 k-points, light settings) to 42 s (44 atoms, 80 k-points) on 16 vCPUs (AMD EPYC), summing to 3.1 min.", "r²SCAN+U single point, 6 runs (44 atoms, spin-polarised, light settings): from 3 s to 3 s (both of those: 24 k-points) on one H100 GPU, summing to 20 s.", "r²SCAN+U search for the lowest filling of the orbitals, 2 runs (22 atoms, 16 k-points, spin-polarised, light settings): 19 to 39 s each on 4 vCPUs (Intel Xeon 6975P-C).", "r²SCAN+U relaxation (22 atoms, 81 k-points, spin-polarised, 7 steps): 19 s on 16 vCPUs (AMD EPYC).", "r²SCAN+U relaxation (44 atoms, 18 k-points, spin-polarised, 8 steps): 5 s on one H100 GPU.", "r²SCAN+U single point with band energies, 2 runs (22 atoms, 160 k-points, spin-polarised): 24 s (bands at 47 k-points) and 41 s (bands at 157 k-points) on 16 vCPUs (AMD EPYC).", "Together these used 2.1 vCPU-hours and 25 s of an H100."]}}